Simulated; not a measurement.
{"formula": "ZrTi3Ni12", "space_group": "P4/mmm", "property": "Bader charges", "method": {"name": "r²SCAN, with Bader's analysis of the density", "program": "our DFT code", "known_error": "In our tests on over 100 crystals, our DFT code's and VASP's mean charges of an element differed by 0.01 e in the median, and by about 0.3 e at most, in perchlorates, where our DFT code's match a calculation with all the electrons."}, "notes": ["Sites are numbered by element in the order of the structure's list, and are given only where an element's atoms differ by 0.05 e or more.", "A Bader charge is not an oxidation state: in a salt it's usually smaller, and in an alloy it also counts how the atoms share the space.", "Our own script averages the atoms' charges, and gives any maximum of the density on a bond between two like atoms of a non-metal or metalloid to those atoms.", "Electrons between the atoms, as in an electride, count as an atom's unless the density has a maximum there."], "values": {"mean_charges_e": {"Zr": 1.57, "Ti": 1.47, "Ni": -0.5}, "charges_of_unlike_sites_e": {"Ni1": -0.57, "Ni2": -0.47, "Ni3": -0.47, "Ni4": -0.5, "Ni5": -0.5}, "mean_basin_volumes_Å3": {"Zr": 11.8, "Ti": 8.9, "Ni": 12.5}}, "structure": {"cell": {"a": 3.614, "c": 14.397}, "sites": [["Zr", "1a", 0, 0, 0], ["Ti", "1b", 0, 0, 0.5], ["Ti", "2g", 0, 0, 0.2548], ["Ni", "1c", 0.5, 0.5, 0], ["Ni", "1d", 0.5, 0.5, 0.5], ["Ni", "2h", 0.5, 0.5, 0.2549], ["Ni", "4i", 0, 0.5, 0.133], ["Ni", "4i", 0, 0.5, 0.3774]], "relaxed_in": "r²SCAN", "starting_structure": "a calculated one from the Alexandria database"}, "ground_state": {"method": "r²SCAN", "program": "our DFT code", "energy_above_hull_meV_per_atom": 31, "magnetic_order": "none"}, "run_times": {"this_property": ["Our DFT code, r²SCAN single point with Bader charges (16 atoms, 1,176 k-points): 77 s on 16 vCPUs (Intel Xeon)."]}}